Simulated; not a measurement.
{"formula": "NiSi2", "space_group": "Fm-3m", "property": "core-level binding energy in X-ray photoemission", "of": {"line": "Si 2p3/2"}, "method": {"name": "HSE06 without the valence electrons' spin–orbit coupling, with a core electron lifted to the Fermi level on one atom in a supercell of 24 atoms, and the valence electrons relaxed (ΔSCF)", "program": "dft", "known_error": "In our tests without moments, this calculation in HSE06 missed 25 measured lines of B to Ti by 0.45 eV on average, mostly on the low side."}, "notes": ["The energies are the calculation's own, with no measured line to set their scale. In the supercell, the DFT code's search for a lower state of the electrons was off. Satellites, vibrations and surfaces are left out."], "structure": {"cell": {"a": 5.384}, "sites": [["Ni", "4a", 0, 0, 0], ["Si", "8c", 0.25, 0.25, 0.25]], "relaxed_in": "r²SCAN", "starting_structure": "a measured one from the Crystallography Open Database"}, "values": {"binding_energy_from_the_fermi_level_eV": 100.19, "counted_from": "the Fermi level"}, "ground_state": {"method": "r²SCAN", "program": "dft", "energy_above_hull_meV_per_atom": 0, "magnetic_order": "none"}, "notes_on_the_results": {"notes": ["The same calculation in plain r²SCAN gives 101.83 eV. Part of that difference is the core's own, and alike in all of the element's crystals.", "The energies include +0.09 eV, by which a finer search of the k-points moves their zero in the ground state's own functional."]}, "run_times": {"this_property": ["HSE06 single point (3 atoms, 8×8×8 k-mesh): 12 s on 16 vCPUs (AMD EPYC).", "HSE06 ΔSCF core-level binding energy from a ground state and a spin-polarised core-hole run (24 atoms, 4×4×4 k-mesh): 3.0 min on 16 vCPUs (AMD EPYC).", "r²SCAN single point (3 atoms, 8×8×8 k-mesh): 5 s on 4 vCPUs (AMD EPYC).", "r²SCAN ΔSCF core-level binding energy from a ground state and a spin-polarised core-hole run (24 atoms, 4×4×4 k-mesh): 17 s on 16 vCPUs (AMD EPYC).", "Together these used 56 vCPU-minutes."]}}